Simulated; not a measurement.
{"formula": "NbHPo2", "space_group": "R3m", "property": "refractive index and optical absorption", "method": {"name": "r²SCAN+rVV10 by independent particles, moved to HSE06's gap, without excitons, local fields, phonons or spin–orbit coupling", "program": "dft", "known_error": "In our tests on 54 crystals with direct gaps over 1.2 eV, it missed the refractive index measured below the gap by 3% on average, while Abbe numbers were about a quarter too high, and absorption near the edge was often only half the measured."}, "notes": ["Local fields would lower the index and the absorption most for light polarised perpendicular to its layers. In our tests on four layered semiconductors, that index less the one within the layers was 0.2 to 0.6 too high, so a large birefringence may be half the real one, and a small one many times too small or of the wrong sign.", "The onsets share the error of HSE06's gap. We have no test against measurement on compounds of Po or At, and in our tests on 56 of Tl, Pb or Bi, HSE06 without spin–orbit coupling missed the measured gap by 0.5 eV on average, and was usually too wide.", "Coordinates of k are in the reciprocal axes of the conventional cell.", "The remaining notes are on the crystal's structure and ground state.", "Nearly all the compounds of Po from which the hull is built are copies of like elements' compounds, so a missing competing phase is likelier than usual.", "Without spin–orbit coupling, the gap in r²SCAN+rVV10 of a compound of Pb, Bi or Po can be far wider than the real one, as it is in PbTe and Bi₂Te₃.", "With spin–orbit coupling a gap in r²SCAN+rVV10 is usually too narrow, so it needn't be nearer the real one than the gap without."], "caution": "Some of these results are doubtful; see the notes after them.", "values": {"refractive_index_at_long_wavelengths": 3.89, "electronic_permittivity": 15.1, "refractive_index_at_589_nm": 4.89, "refractive_index_at_589_nm_by_polarisation": {"across c": 5.07, "along c": 4.5}, "birefringence_at_long_wavelengths": 0.35, "birefringence_at_589_nm": 0.568, "abbe_number": null, "onset_of_direct_absorption_at_1_per_μm_eV": 1.65, "onset_above_band_gap_eV": 0.61, "onset_of_direct_absorption_at_10_per_μm_eV": 1.85, "direct_absorption_at_589_nm_per_μm": 16, "efficiency_of_an_ideal_solar_cell_0.5_μm_thick_by_direct_absorption_percent": 16.1}, "structure": {"cell": {"a": 3.67, "c": 22.648}, "sites": [["Nb", "3a", 0, 0, 0], ["H", "3a", 0, 0, 0.333], ["Po", "3a", 0, 0, 0.5777], ["Po", "3a", 0, 0, 0.7555]], "relaxed_in": "r²SCAN+rVV10", "starting_structure": "a guess, made by putting other elements into another crystal's structure, with its cell estimated from like compounds, by learned potentials and a fit to DFT's volumes"}, "ground_state": {"method": "r²SCAN+rVV10", "program": "dft", "energy_above_hull_meV_per_atom": 0, "magnetic_order": "none"}, "notes_on_the_results": {"notes": ["Every transition is moved up by 0.32 eV, which makes the least direct gap 1.65 eV, as in HSE06. The band gap in HSE06 is 1.04 eV, and without phonons nothing is absorbed between the two.", "The transition across r²SCAN+rVV10's least direct gap, at a point near k = (0.18, 0.18, 0), is allowed: its Kane energy 2|p|²/m is 1.14 eV, as a mean over polarisations (1.6 across c and 0.17 along c).", "The polarisations' onsets lie close together: their spread, from where one reaches 1 per μm to where all do, is 0.05 eV.", "Up to 9 eV, the mean ε₂, smoothed by 0.1 eV, has peaks of 28 at 3.6 eV and 6.7 at 8.6 eV.", "Light of 589 nm lies above the direct gap, so the index there is the real part of a complex one, which we haven't tested and which can change fast with the wavelength. The mean index doesn't rise from 656 nm to 486, where it is 4.79 and 4.46, so it has no Abbe number.", "Sunlight (AM1.5G) offers 46.2 mA/cm² above the band gap of 1.04 eV, of which a film 500 nm thick on a mirror, with no reflection at its front, absorbs 23.9 by direct transitions. With only the radiative loss of a perfect absorber with that gap, a film's efficiency would be 16.1%. With so indirect a gap a real film also absorbs with a phonon's help, as silicon does, and could be far more efficient.", "Spin–orbit coupling, which is left out, narrows the least direct gap by 0.47 eV, and may move the onsets by as much. A solar cell's efficiency could be far from this one."]}, "run_times": {"this_property": ["HSE06 single point with band energies (4 atoms, 200 k-points, bands at 4 k-points): 34 s on 16 vCPUs (AMD EPYC).", "HSE06 single point (4 atoms, 200 k-points): 20 s on 16 vCPUs (AMD EPYC).", "r²SCAN+rVV10 single point with independent-particle optics, 2 runs (4 atoms, 432 k-points): 13 s (1 k-point for the optics, 12 empty bands) and 4.2 min (23 empty bands, k·p interpolation between the k-points) on 4 vCPUs (AMD EPYC).", "Together these used 32 vCPU-minutes."]}}